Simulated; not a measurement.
{"formula": "Ag3MgF7", "space_group": "C2/m", "property": "orbital make-up of the electronic states", "method": {"name": "r²SCAN, with Löwdin's projections of the states", "program": "our DFT code", "known_error": "In our tests on 61 crystals, our DFT code and VASP agreed within 0.05 eV on a centre and 1 point on a share nine times in ten, but another choice of orbitals often changes a share by 10 to 60% of itself, and typically moves a centre by 0.1 eV, or by 0.3 for an early metal's d and 0.7 for a metal's p."}, "notes": ["Our DFT code projects the states on free atoms' orbitals, made orthogonal by Löwdin's method, and our own script averages over energy, so counts and shares are approximate.", "A shell's centre is the mean energy of the middle 80% of its filled states, over all its element's atoms, and its marks are the means around their 10% and 90% points. Its count includes its share of the bonds, so a formally empty shell has one too.", "What a shell has below the lowest energy that is counted, as in the 2s bands of N, O and F, is left out, so its count can be short.", "Energies are from the valence-band top, and states are counted down to −12 eV. A shell may have gaps between its marks, so its centre is a mean and needn't be a level. Weight in a distant band can pull a mark far out, and the centre too.", "The shares of the highest filled and the lowest empty state are means over any states that are degenerate with them. Those within 0.3 eV can differ, since a flatter band nearby can outweigh that state.", "The rest of the states lies in shells that aren't named, such as most elements' outer s, or in no orbital, as between the atoms. Most metals' empty p shells aren't projected on, so their neighbours' counts and shares take in part of that weight.", "The remaining notes are on the crystal's structure and ground state.", "r²SCAN can choose the wrong magnetic order, or give one to a crystal that really has none."], "caution": "The crystal's structure or ground state is in some doubt; see the notes after the results.", "values": {"filled_shells": {"Ag 4d": {"electrons_per_atom": 9.5, "centre_eV": -2.06, "lower_mark_eV": -4.9, "upper_mark_eV": -0.6}, "F 2p": {"electrons_per_atom": 5.7, "centre_eV": -3.71, "lower_mark_eV": -5.3, "upper_mark_eV": -1.5}}, "shares_within_0.3_eV_of_the_valence_band_top_percent": {"Ag 4d": 75, "F 2p": 23, "the rest": 3}, "shares_within_0.3_eV_of_the_conduction_band_bottom_percent": {"Ag 4d": 59, "F 2p": 38, "the rest": 3}, "shares_of_the_highest_filled_state_percent": {"Ag 4d": 72, "F 2p": 27, "the rest": 2}, "shares_of_the_lowest_empty_state_percent": {"Ag 4d": 60, "F 2p": 37, "the rest": 3}}, "structure": {"cell": {"a": 7.498, "b": 7.769, "c": 5.498, "beta": 113.63}, "sites": [["Ag", "2a", 0, 0, 0], ["Ag", "4h", 0, 0.2765, 0.5], ["Mg", "2b", 0, 0.5, 0], ["F", "2c", 0, 0, 0.5], ["F", "4i", 0.3342, 0, 0.2029], ["F", "8j", 0.1381, 0.3042, 0.2402]], "relaxed_in": "r²SCAN", "starting_structure": "a calculated one from the Alexandria database"}, "ground_state": {"method": "r²SCAN", "program": "our DFT code", "energy_above_hull_meV_per_atom": 74, "magnetic_order": "antiferromagnetic"}, "notes_on_the_results": {"notes": ["The remaining notes are on the crystal's structure and ground state.", "The crystal's relaxation began in space group Cm with 11 atoms in the primitive cell, and ended within 0.03 Å of the higher symmetry of space group C2/m.", "Started from a learned potential's guess instead, DFT relaxes the crystal into another form, with space group P-1 and 13.52 Å³ per atom, which is 5 meV per atom lower, and which the energy above the hull doesn't count.", "Without a U, the gap in r²SCAN of a compound with moments on an open d shell can be several times too narrow."]}, "run_times": {"this_property": ["Our DFT code, r²SCAN single point with density of states (11 atoms, 6×6×6 k-mesh, 11×11×11 k-mesh for the density of states, spin-polarised): 2.3 min on 16 vCPUs (AMD EPYC)."]}}